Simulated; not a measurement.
{"formula": "Pd5Zn2", "space_group": "C2/c", "property": "relaxed structure and formation energy", "method": {"name": "r²SCAN", "program": "dft", "known_error": "On alloys and other crystals with few anions or none in our tests, it missed measured formation enthalpies by 0.05 eV per atom and volumes by 1.5% on average. Its competing phases and elements may have used any of our builds. Put on one zero, their energies agreed within 0.13 meV per atom in nine of ten, but about one magnetic run in fifty ended in another state."}, "notes": ["A learned potential took the relaxation's first steps, and DFT finished it. No distortion of lower symmetry was looked for, except any that an order of spins or orbitals brings, so the crystal may be unstable against one.", "The hull is built from a list of measured and predicted phases of these elements, in the same method. Most of those were relaxed by a learned potential and then loosely by DFT, which in a few left the potential's cell as it was.", "In our tests the cohesive energies of 22 transition metals missed by 0.4 eV per atom on average, and a compound carries its elements' errors in proportion.", "The states at the Fermi level are averaged over about 0.1 eV.", "A label such as Pd1 counts that element's sites, in the structure's order.", "The formation energy is relative to fcc Pd (ferromagnetic in r²SCAN, unlike the real metal; the moments lower that metal by about 10 meV per Pd atom) and hcp Zn.", "Our list of phases has no other structure of this formula, so none was compared."], "structure": {"cell": {"a": 12.317, "b": 4.593, "c": 7.195, "beta": 95.36}, "sites": [["Pd", "4e", 0, 0.2196, 0.25], ["Pd", "8f", 0.1323, 0.194, 0.9561], ["Pd", "8f", 0.2176, 0.3165, 0.3208], ["Zn", "8f", 0.0771, 0.3017, 0.6035]], "relaxed_in": "r²SCAN", "before_relaxation": {"source": "a calculated one from the Alexandria database", "space_group": "C2/c", "cell": {"a": 12.461, "b": 4.648, "c": 7.265, "beta": 95.39}, "sites": [["Pd", "4e", 0, 0.2164, 0.25], ["Pd", "8f", 0.133, 0.1922, 0.9567], ["Pd", "8f", 0.2173, 0.3181, 0.3207], ["Zn", "8f", 0.0772, 0.3032, 0.6037]]}}, "values": {"formation_energy_eV_per_atom": -0.378, "energy_above_hull_meV_per_atom": 35, "cohesive_energy_eV_per_atom": 3.73, "band_gap_eV": 0.0, "states_at_fermi_level_per_eV_per_atom": 0.38, "unenhanced_sommerfeld_coefficient_mJ_per_K2_per_mol_of_atoms": 0.9, "density_g_per_cm3": 10.86, "volume_Å3_per_atom": 14.47, "magnetic_order": "none", "dimensions_of_bonding": 3, "is_polar": false, "nearest_neighbours_Å": {"Pd–Zn": 2.59}, "neighbours": {"Pd1": "6 Zn (2 at 2.65, 2 at 2.66 and 2 at 2.82 Å) and 6 Pd (2 at 2.72, 2 at 2.79 and 2 at 2.83 Å) [anticuboctahedron]", "Pd2": "4 Zn at 2.61 to 2.66 Å and 8 Pd at 2.70 to 2.95 Å [anticuboctahedron]", "Pd3": "3 Zn (1 at 2.59, 1 at 2.79 and 1 at 2.83 Å) and 9 Pd at 2.66 to 2.91 Å [anticuboctahedron]", "Zn": "10 Pd at 2.59 to 2.83 Å and 2 Zn at 2.93 and 2.97 Å [anticuboctahedron]"}, "lowest_mixture_of_other_formulas": [{"formula": "Pd2Zn", "space_group": "Pnma", "share_of_atoms": 0.786, "formation_energy_eV_per_atom": -0.48, "structure_is_from": "the Materials Project"}, {"formula": "Pd8Zn", "space_group": "I4/mmm", "share_of_atoms": 0.214, "formation_energy_eV_per_atom": -0.166, "structure_is_from": "OQMD"}], "energy_above_that_mixture_meV_per_atom": 35}, "notes_on_the_results": {"notes": ["The relaxed crystal is itself among the listed phases, one from Alexandria.", "No lower state came from starting with parallel spins."]}, "run_times": {"relaxation_and_ground_state": ["The learned potential PET-MAD, first guess at the structure, which DFT may not use (14 atoms): 20 s on 4 vCPUs (AMD EPYC).", "r²SCAN single point, 2 runs (14 atoms): 20 s (50 k-points, spin-polarised) and 27 s (162 k-points, light settings) on 4 vCPUs (Intel Xeon).", "r²SCAN single point, 3 runs (14 atoms): from 11 s to 19 s (both of those: 162 k-points, spin-polarised, light settings) on 16 vCPUs, summing to 41 s.", "r²SCAN relaxation (14 atoms, 200 k-points, 5 steps): 12 s on 16 vCPUs (AMD EPYC).", "r²SCAN single point with band energies (14 atoms, 240 k-points, bands at 315 k-points): 35 s on 16 vCPUs (Intel Xeon).", "Together these used 28 vCPU-minutes."]}}